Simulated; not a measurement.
{"formula": "Bi2O3", "space_group": "P2_1/c", "property": "point defect", "of": {"defect": "Sn on Bi's site", "site": ["Bi", "4e", 0.0239, 0.1822, 0.3624]}, "method": {"name": "HSE06 supercell at one k-point, with the atoms held where r²SCAN left them after a search in PBEsol, and corrected for its size", "program": "VASP 6.6.1, with our DFT code for the band gap and the permittivities, and pydefect 0.10.1 for the correction", "known_error": "Twenty donors' levels were 0.13 eV from measured ones on average, but the eight deeper than 0.1 eV were 0.3 off and the worst 1.2."}, "notes": ["Only the nearest neighbours are listed, so longer bonds may be left out.", "In such a compound of Bi, HSE06's gap may be too wide as well as too narrow, and the levels' depths err with it.", "The remaining notes are on the crystal's structure and ground state.", "With spin–orbit coupling a gap in r²SCAN is usually too narrow, so it needn't be nearer the real one than the gap without."], "structure": {"cell": {"a": 5.869, "b": 8.224, "c": 7.514, "beta": 112.92}, "sites": [["Bi", "4e", 0.0239, 0.1822, 0.3624], ["Bi", "4e", 0.4588, 0.5418, 0.723], ["O", "4e", 0.2321, 0.5287, 0.991], ["O", "4e", 0.265, 0.5478, 0.373], ["O", "4e", 0.2771, 0.1964, 0.2086]], "relaxed_in": "r²SCAN", "starting_structure": "a measured one from the Crystallography Open Database"}, "values": {"host_band_gap_eV": 3.37, "stable_charges": [1, -1], "transition_levels": [{"charges": "+1/-1", "above_valence_band_eV": 2.06, "below_conduction_band_eV": 1.31}]}, "ground_state": {"method": "r²SCAN", "program": "our DFT code", "energy_above_hull_meV_per_atom": 0, "magnetic_order": "none"}, "notes_on_the_results": {"notes": ["Charges from +1 to −1 were calculated, in a supercell of 60 atoms whose images lie 10.1 Å apart. There, at one mean-value k-point, away from Γ, VASP relaxed eight defect structures with PBEsol, and then, with r²SCAN, the best at each charge that the defect held. A relaxation stops, often at its first step in the second functional, once it is predicted to gain under 4 meV more in the first or 8 meV in the second, and that gain is counted. One that runs out of steps may have up to 50 meV left. The size correction (after Kumagai and Oba) uses a static permittivity of 22 to 42 by axis. Of two sites it is on the one that is lowest at a charge of −1, by 0.14 eV in PBEsol. Its other charges were started only there, and on another site its levels may differ.", "VASP then ran HSE06 on three of the defect's structures and on the perfect cell, with the atoms held. Those are the states that were stable in r²SCAN or might become so, and the hybrid hasn't tested any other charge. The valence-band top is the perfect cell's highest level, moved by r²SCAN's step from its k-point to the true top, and the gap of 3.4 eV is HSE06's by our DFT code. These values leave out spin–orbit coupling, which narrows the ground state's gap by 0.28 eV.", "As the Fermi level rises through the gap, the defect's charge goes from +1 to −1. (+1/−1) lies 2.06 eV above the valence-band top and 1.31 eV below the conduction-band bottom. It takes more than one electron at once (negative U), and there the charge 0 lies 0.39 eV higher.", "Counting from the valence-band top, the study from r²SCAN's energies, in the same gap, has (+1/−1) at 1.99 eV.", "At a charge of −1, it has 4 O at 2.13 to 2.57 Å, where Bi had 4 O at 2.12 to 2.52 Å. At a charge of +1, it has 5 O at 2.02 to 2.18 Å, where Bi had 4 O at 2.12 to 2.52 Å, and lies 0.4 Å off the site.", "The remaining notes are on the crystal's structure and ground state.", "Without spin–orbit coupling, a wide gap in r²SCAN of an oxide of Bi is typically within about 10% of the measured edge of absorption."]}, "run_times": {"this_property": ["Our DFT code, r²SCAN single point (20 atoms, 36 k-points): 8 s on 4 vCPUs (Intel Xeon).", "Our DFT code, HSE06 single point with band energies (20 atoms, 36 k-points, bands at 4 k-points): 87 s on 16 vCPUs (AMD EPYC).", "Our DFT code, r²SCAN single point with band energies (20 atoms, 60 k-points, bands at 4 k-points): 14 s on 4 vCPUs (Intel Xeon).", "Our DFT code, r²SCAN DFPT Γ-point phonons, permittivity and Born charges with their ground state (20 atoms, 48 k-points, 48-point k-mesh for the density and further k-points of its own for the field's response): 55 s on 16 vCPUs (AMD EPYC).", "pydefect, finite-size charge corrections, 9 runs: 2 to 3 s each on 4 vCPUs (AMD EPYC), summing to 21 s.", "Its runs, timed or not, include those on the perfect crystal, and the semilocal search for the defect's structures."]}}